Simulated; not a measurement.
{"formula": "MgZn(TeO3)2", "space_group": "C2/c", "property": "effective masses", "method": {"name": "r²SCAN without spin–orbit coupling or phonons, as the bare bands' conductivity masses, averaged over each edge's carriers at 300 K", "program": "The DFT code and BoltzTraP2 26.3.1", "known_error": "In our tests against HSE06 with spin–orbit coupling, r²SCAN's mean masses were 8% off for the electrons of 12 semiconductors and 13% off for the holes of nine, which were mostly too light."}, "notes": ["A carrier's mass is the harmonic mean over directions.", "The distance to the next band is the least at one k-point, among the states within 0.1 eV of the edge.", "Coordinates of k are in the reciprocal axes of the conventional cell.", "The remaining notes are on the crystal's structure and ground state.", "The gap in r²SCAN is typically 20 to 30% too narrow, by our tests."], "caution": "Some of these results are doubtful; see the notes after them.", "structure": {"cell": {"a": 9.664, "b": 9.649, "c": 6.792, "beta": 114.84}, "sites": [["Mg", "4e", 0, 0.0576, 0.25], ["Zn", "4e", 0, 0.7427, 0.25], ["Te", "8f", 0.1893, 0.369, 0.2769], ["O", "8f", 0.0962, 0.1064, 0.6431], ["O", "8f", 0.1311, 0.3731, 0.9784], ["O", "8f", 0.1833, 0.1751, 0.3057]], "relaxed_in": "r²SCAN", "starting_structure": "a calculated one from the Alexandria database"}, "values": {"electron_mass_mₑ": 1.3, "electron_masses_by_direction_mₑ": {"at 7° from a": 0.67, "along b": 1.5, "at 7° from the normal to the ab plane": 12}, "electron_density_of_states_mass_mₑ": 2.3, "effective_density_of_conduction_states_at_300_K_per_cm3": 8.6e+19, "conduction_bottom_at": "zone-boundary point k = (0, 1, 0)", "distance_to_the_next_conduction_band_eV": 0.0, "hole_mass_mₑ": 2.2, "hole_masses_by_direction_mₑ": {"at 9° from [10−1]": 1.2, "at 13° from [101]": 3.5, "along b": 4.4}, "hole_density_of_states_mass_mₑ": 4.2, "effective_density_of_valence_states_at_300_K_per_cm3": 2.2e+20, "valence_top_at": "near k = (0.94, 0, −0.27)", "distance_to_the_next_valence_band_eV": 0.07}, "ground_state": {"method": "r²SCAN", "program": "dft", "energy_above_hull_meV_per_atom": 81, "magnetic_order": "none"}, "notes_on_the_results": {"notes": ["HSE06 puts the valence top at Γ, so the holes' masses may differ from these."]}, "run_times": {"this_property": ["r²SCAN single point with band energies, 6 runs (20 atoms, 36 k-points): from 10 s (bands at 54 k-points) to 21 s (bands at 320 k-points) on 16 vCPUs (AMD EPYC), summing to 1.7 min.", "r²SCAN single point with band energies (20 atoms, 36 k-points, bands at 1 k-point): 11 s on 4 vCPUs (AMD EPYC).", "BoltzTraP2, band interpolation and Boltzmann transport (20 atoms, 5 bands, 732 irreducible k-points): 23 s on 4 vCPUs (AMD EPYC).", "Together these used 29 vCPU-minutes."]}}